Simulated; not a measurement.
{"series": "Core levels after adsorption of AlCl3 on NHx-ended silicon nitride", "what_changes": "its form and face", "about": "These values are gathered from the members' own records, and the series may have further members that aren't given here. A pair of members is compared in the methods that have both. The methods disagree on it if two put it in opposite orders, each by more than any stated margin, and it's otherwise too close to tell if one is within that margin. Signs are counted likewise. A percentage is null where the mean size is within the margin. Agreement between methods doesn't show that they're right.", "quantities": [{"quantity": "Al 2p3/2 binding energy from the clean face's vacuum level, in eV", "methods_and_checks": ["Plane-wave PAW DFT in VASP 6.6.1, as the difference of total energies with and without a core hole, corrected on a surface for the hole's periodic images. Each functional takes the same structure, which r²SCAN+rVV10 in our DFT code relaxed, mostly from a learned potential's proposal. Each element's binding energies are tied to one measured line, so the functionals' agreement on their size shows little, and it's their changes between members that test them. The runs have a frozen core, and on our test molecules r²SCAN's 2p shifts of Al, Si, P and S were on average 6 to 7% larger than all-electron PySCF's, by up to 0.6 eV, and some metals' were off by as large a share or more. A small shift whose initial- and final-state parts nearly cancel can be off by a larger one. A member with unlike atoms of an element gives the sort that its note names. Unless the quantity names an element, that atom can be of another element from one member to the next, as the one that binds comes first. Outside metals each face has its own zero, its vacuum level, so a change of binding energy between faces includes that of their potentials, and spectra wouldn't show it as it stands. Members can differ in their site and coverage, and their own records have the known errors."], "members": [{"member": "β-Si₃N₄(0001) with 6.0 NH₂ and 6.0 NH per nm²", "note": "2p3/2 of Al in AlCl3, bonded to 3 Cl, and to N of the surface; its sort is unchecked against measurements", "r²SCAN": 78.93, "HSE06": 78.87, "PBEsol": 78.68}, {"member": "β-Si₃N₄(10-10) with 4.5 NH₂ and 4.5 NH per nm²", "note": "2p3/2 of Al in AlCl3, bonded to 3 Cl, and to 2 N of the surface; its sort is unchecked against measurements", "r²SCAN": 78.81, "HSE06": 78.76, "PBEsol": 78.54}, {"member": "amorphous Si₃N₄ with 4.3 NH₂ and 4.3 NH per nm²", "note": "2p3/2 of Al in AlCl3, bonded to 3 Cl, and to N of the surface; its sort is unchecked against measurements", "r²SCAN": 78.8, "HSE06": 78.75, "PBEsol": 78.56}], "agreement": {"margin": 0.1, "all methods": {"on_each_member's_sign": {"agree": 3, "disagree": 0}, "on_each_pair's_order": {"agree": 2, "disagree": 0, "too_close_to_tell": 1}}, "HSE06 against r²SCAN": {"on_each_member's_sign": {"agree": 3, "disagree": 0}, "on_each_pair's_order": {"agree": 2, "disagree": 0, "too_close_to_tell": 1}, "mean_difference": -0.0533, "mean_absolute_difference_as_percent_of_the_mean_size": 0.1, "mean_absolute_difference_in_changes_between_members_as_percent_of_their_mean_size": null}, "PBEsol against r²SCAN": {"on_each_member's_sign": {"agree": 3, "disagree": 0}, "on_each_pair's_order": {"agree": 2, "disagree": 0, "too_close_to_tell": 1}, "mean_difference": -0.253, "mean_absolute_difference_as_percent_of_the_mean_size": 0.3, "mean_absolute_difference_in_changes_between_members_as_percent_of_their_mean_size": null}}}, {"quantity": "shift from free AlCl3's Al bonded to 3 Cl, in eV", "methods_and_checks": ["Plane-wave PAW DFT in VASP 6.6.1, as the difference of total energies with and without a core hole, corrected on a surface for the hole's periodic images. Each functional takes the same structure, which r²SCAN+rVV10 in our DFT code relaxed, mostly from a learned potential's proposal. Each element's binding energies are tied to one measured line, so the functionals' agreement on their size shows little, and it's their changes between members that test them. The runs have a frozen core, and on our test molecules r²SCAN's 2p shifts of Al, Si, P and S were on average 6 to 7% larger than all-electron PySCF's, by up to 0.6 eV, and some metals' were off by as large a share or more. A small shift whose initial- and final-state parts nearly cancel can be off by a larger one. A member with unlike atoms of an element gives the sort that its note names. Unless the quantity names an element, that atom can be of another element from one member to the next, as the one that binds comes first. Outside metals each face has its own zero, its vacuum level, so a change of binding energy between faces includes that of their potentials, and spectra wouldn't show it as it stands. Members can differ in their site and coverage, and their own records have the known errors."], "members": [{"member": "β-Si₃N₄(0001) with 6.0 NH₂ and 6.0 NH per nm²", "note": "2p3/2 of Al in AlCl3, bonded to 3 Cl, and to N of the surface; counted from free AlCl3's Al bonded to 3 Cl; its sort is unchecked against measurements", "r²SCAN": -3.71, "HSE06": -3.77, "PBEsol": -3.73}, {"member": "β-Si₃N₄(10-10) with 4.5 NH₂ and 4.5 NH per nm²", "note": "2p3/2 of Al in AlCl3, bonded to 3 Cl, and to 2 N of the surface; counted from free AlCl3's Al bonded to 3 Cl; its sort is unchecked against measurements", "r²SCAN": -3.82, "HSE06": -3.88, "PBEsol": -3.87}, {"member": "amorphous Si₃N₄ with 4.3 NH₂ and 4.3 NH per nm²", "note": "2p3/2 of Al in AlCl3, bonded to 3 Cl, and to N of the surface; counted from free AlCl3's Al bonded to 3 Cl; its sort is unchecked against measurements", "r²SCAN": -3.84, "HSE06": -3.89, "PBEsol": -3.85}], "agreement": {"margin": 0.1, "all methods": {"on_each_member's_sign": {"agree": 3, "disagree": 0}, "on_each_pair's_order": {"agree": 2, "disagree": 0, "too_close_to_tell": 1}}, "HSE06 against r²SCAN": {"on_each_member's_sign": {"agree": 3, "disagree": 0}, "on_each_pair's_order": {"agree": 2, "disagree": 0, "too_close_to_tell": 1}, "mean_difference": -0.0567, "mean_absolute_difference_as_percent_of_the_mean_size": 1.5, "mean_absolute_difference_in_changes_between_members_as_percent_of_their_mean_size": null}, "PBEsol against r²SCAN": {"on_each_member's_sign": {"agree": 3, "disagree": 0}, "on_each_pair's_order": {"agree": 2, "disagree": 0, "too_close_to_tell": 1}, "mean_difference": -0.0267, "mean_absolute_difference_as_percent_of_the_mean_size": 0.7, "mean_absolute_difference_in_changes_between_members_as_percent_of_their_mean_size": null}}}, {"quantity": "Cl 2p3/2 binding energy from the clean face's vacuum level, in eV", "methods_and_checks": ["Plane-wave PAW DFT in VASP 6.6.1, as the difference of total energies with and without a core hole, corrected on a surface for the hole's periodic images. Each functional takes the same structure, which r²SCAN+rVV10 in our DFT code relaxed, mostly from a learned potential's proposal. Each element's binding energies are tied to one measured line, so the functionals' agreement on their size shows little, and it's their changes between members that test them. The runs have a frozen core, and on our test molecules r²SCAN's 2p shifts of Al, Si, P and S were on average 6 to 7% larger than all-electron PySCF's, by up to 0.6 eV, and some metals' were off by as large a share or more. A small shift whose initial- and final-state parts nearly cancel can be off by a larger one. A member with unlike atoms of an element gives the sort that its note names. Unless the quantity names an element, that atom can be of another element from one member to the next, as the one that binds comes first. Outside metals each face has its own zero, its vacuum level, so a change of binding energy between faces includes that of their potentials, and spectra wouldn't show it as it stands. Members can differ in their site and coverage, and their own records have the known errors."], "members": [{"member": "β-Si₃N₄(0001) with 6.0 NH₂ and 6.0 NH per nm²", "note": "2p3/2 of Cl in AlCl3, bonded to Al; its sort is unchecked against measurements", "r²SCAN": 203.2, "HSE06": 203.16, "PBEsol": 203.2}, {"member": "β-Si₃N₄(10-10) with 4.5 NH₂ and 4.5 NH per nm²", "note": "2p3/2 of Cl in AlCl3, bonded to Al; its sort is unchecked against measurements", "r²SCAN": 202.47, "HSE06": 202.42, "PBEsol": 202.5}, {"member": "amorphous Si₃N₄ with 4.3 NH₂ and 4.3 NH per nm²", "note": "2p3/2 of Cl in AlCl3, bonded to Al; its sort is unchecked against measurements", "r²SCAN": 203.01, "HSE06": 202.98, "PBEsol": 203.03}], "agreement": {"margin": 0.1, "all methods": {"on_each_member's_sign": {"agree": 3, "disagree": 0}, "on_each_pair's_order": {"agree": 3, "disagree": 0}}, "HSE06 against r²SCAN": {"on_each_member's_sign": {"agree": 3, "disagree": 0}, "on_each_pair's_order": {"agree": 3, "disagree": 0}, "mean_difference": -0.04, "mean_absolute_difference_as_percent_of_the_mean_size": 0.0, "mean_absolute_difference_in_changes_between_members_as_percent_of_their_mean_size": 2.7}, "PBEsol against r²SCAN": {"on_each_member's_sign": {"agree": 3, "disagree": 0}, "on_each_pair's_order": {"agree": 3, "disagree": 0}, "mean_difference": 0.0167, "mean_absolute_difference_as_percent_of_the_mean_size": 0.0, "mean_absolute_difference_in_changes_between_members_as_percent_of_their_mean_size": 4.1}}}, {"quantity": "shift from free AlCl3's Cl bonded to Al, in eV", "methods_and_checks": ["Plane-wave PAW DFT in VASP 6.6.1, as the difference of total energies with and without a core hole, corrected on a surface for the hole's periodic images. Each functional takes the same structure, which r²SCAN+rVV10 in our DFT code relaxed, mostly from a learned potential's proposal. Each element's binding energies are tied to one measured line, so the functionals' agreement on their size shows little, and it's their changes between members that test them. The runs have a frozen core, and on our test molecules r²SCAN's 2p shifts of Al, Si, P and S were on average 6 to 7% larger than all-electron PySCF's, by up to 0.6 eV, and some metals' were off by as large a share or more. A small shift whose initial- and final-state parts nearly cancel can be off by a larger one. A member with unlike atoms of an element gives the sort that its note names. Unless the quantity names an element, that atom can be of another element from one member to the next, as the one that binds comes first. Outside metals each face has its own zero, its vacuum level, so a change of binding energy between faces includes that of their potentials, and spectra wouldn't show it as it stands. Members can differ in their site and coverage, and their own records have the known errors."], "members": [{"member": "β-Si₃N₄(0001) with 6.0 NH₂ and 6.0 NH per nm²", "note": "2p3/2 of Cl in AlCl3, bonded to Al; counted from free AlCl3's Cl bonded to Al; its sort is unchecked against measurements", "r²SCAN": -3.23, "HSE06": -3.27, "PBEsol": -3.24}, {"member": "β-Si₃N₄(10-10) with 4.5 NH₂ and 4.5 NH per nm²", "note": "2p3/2 of Cl in AlCl3, bonded to Al; counted from free AlCl3's Cl bonded to Al; its sort is unchecked against measurements", "r²SCAN": -3.96, "HSE06": -4.01, "PBEsol": -3.94}, {"member": "amorphous Si₃N₄ with 4.3 NH₂ and 4.3 NH per nm²", "note": "2p3/2 of Cl in AlCl3, bonded to Al; counted from free AlCl3's Cl bonded to Al; its sort is unchecked against measurements", "r²SCAN": -3.42, "HSE06": -3.45, "PBEsol": -3.41}], "agreement": {"margin": 0.1, "all methods": {"on_each_member's_sign": {"agree": 3, "disagree": 0}, "on_each_pair's_order": {"agree": 3, "disagree": 0}}, "HSE06 against r²SCAN": {"on_each_member's_sign": {"agree": 3, "disagree": 0}, "on_each_pair's_order": {"agree": 3, "disagree": 0}, "mean_difference": -0.04, "mean_absolute_difference_as_percent_of_the_mean_size": 1.1, "mean_absolute_difference_in_changes_between_members_as_percent_of_their_mean_size": 2.7}, "PBEsol against r²SCAN": {"on_each_member's_sign": {"agree": 3, "disagree": 0}, "on_each_pair's_order": {"agree": 3, "disagree": 0}, "mean_difference": 0.00667, "mean_absolute_difference_as_percent_of_the_mean_size": 0.4, "mean_absolute_difference_in_changes_between_members_as_percent_of_their_mean_size": 4.1}}}, {"quantity": "shift from the substrate's own line, of a surface atom that the species has changed, in eV", "methods_and_checks": ["Plane-wave PAW DFT in VASP 6.6.1, as the difference of total energies with and without a core hole, corrected on a surface for the hole's periodic images. Each functional takes the same structure, which r²SCAN+rVV10 in our DFT code relaxed, mostly from a learned potential's proposal. Each element's binding energies are tied to one measured line, so the functionals' agreement on their size shows little, and it's their changes between members that test them. The runs have a frozen core, and on our test molecules r²SCAN's 2p shifts of Al, Si, P and S were on average 6 to 7% larger than all-electron PySCF's, by up to 0.6 eV, and some metals' were off by as large a share or more. A small shift whose initial- and final-state parts nearly cancel can be off by a larger one. A member with unlike atoms of an element gives the sort that its note names. Unless the quantity names an element, that atom can be of another element from one member to the next, as the one that binds comes first. Outside metals each face has its own zero, its vacuum level, so a change of binding energy between faces includes that of their potentials, and spectra wouldn't show it as it stands. Members can differ in their site and coverage, and their own records have the known errors."], "members": [{"member": "β-Si₃N₄(0001) with 6.0 NH₂ and 6.0 NH per nm²", "note": "1s of surface N bonded to 2 H and Si, and to Al of the species; its sort is unchecked against measurements", "r²SCAN": 2.6, "HSE06": 2.64, "PBEsol": 2.41}, {"member": "β-Si₃N₄(10-10) with 4.5 NH₂ and 4.5 NH per nm²", "note": "1s of surface N bonded to 2 H and Si, and to Al of the species; its sort is unchecked against measurements", "r²SCAN": 1.83, "HSE06": 1.8, "PBEsol": 1.68}, {"member": "amorphous Si₃N₄ with 4.3 NH₂ and 4.3 NH per nm²", "note": "1s of surface N bonded to H and 2 Si, and to Al of the species; its sort is unchecked against measurements", "r²SCAN": 1.43, "HSE06": 1.46, "PBEsol": 1.32}], "agreement": {"margin": 0.1, "all methods": {"on_each_member's_sign": {"agree": 3, "disagree": 0}, "on_each_pair's_order": {"agree": 3, "disagree": 0}}, "HSE06 against r²SCAN": {"on_each_member's_sign": {"agree": 3, "disagree": 0}, "on_each_pair's_order": {"agree": 3, "disagree": 0}, "mean_difference": 0.0133, "mean_absolute_difference_as_percent_of_the_mean_size": 1.7, "mean_absolute_difference_in_changes_between_members_as_percent_of_their_mean_size": 6.0}, "PBEsol against r²SCAN": {"on_each_member's_sign": {"agree": 3, "disagree": 0}, "on_each_pair's_order": {"agree": 3, "disagree": 0}, "mean_difference": -0.15, "mean_absolute_difference_as_percent_of_the_mean_size": 7.7, "mean_absolute_difference_in_changes_between_members_as_percent_of_their_mean_size": 6.8}}}]}